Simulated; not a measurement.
{"formula": "YMnFe", "space_group": "Imma", "property": "magnetic ground state among collinear orders", "method": {"name": "r²SCAN", "program": "dft", "known_error": "On metals of V to Ni other than oxides and halides in our tests, it told rightly whether a magnet has a net moment or is an antiferromagnet in 82 of 96, made strong magnets' net moments 14% too large on average, and gave moments to 13 of 22 that have no magnetic order. Its competing phases and elements may have used any of our builds. Put on one zero, their energies agreed within 0.13 meV per atom in nine of ten, but about one magnetic run in fifty ended in another state."}, "notes": ["The moments are spins alone, and a site's is that within a sphere whose radius is about 0.4 of its atom's shortest bond.", "r²SCAN puts the magnetic metals Cr, Fe and Co too low in energy beside many of their compounds, so one that has been made can seem unstable, most of all where that element is among its competing phases.", "Plain r²SCAN's moments in the antiferromagnetic metals that we tested were about right where the measured ones are large, but 1 to 2 μB too high where those are about 2 μB or less. Plain r²SCAN also gives moments, small or large, to many metals that have no magnetic order.", "r²SCAN's large moments on Mn made several metals' volumes over 5% too large in our tests."], "caution": "Some of these results are doubtful; see the notes after them.", "values": {"magnetic_order": "antiferromagnetic", "kind_of_order_is_decided_in_this_method": true, "net_moment_μB_per_formula_unit": 0.0, "site_moments_μB": {"Y": [0.08, -0.08], "Mn": [3.65, -3.65], "Fe": [2.74, -2.74]}, "list_of_orders": [{"order": "the ground state's order (spins opposed in none of the Fe–Fe pairs at 2.63 Å, all of the Mn–Mn pairs at 2.70 Å, half of the Fe–Mn pairs at 2.72 Å and none of the Mn–Mn pairs at 4.73 Å)", "energy_meV_per_magnetic_atom": -35}, {"order": "spins opposed in none of the Fe–Fe pairs at 2.63 Å, all of the Mn–Mn pairs at 2.70 Å, half of the Fe–Mn pairs at 2.72 Å and all of the Mn–Mn pairs at 4.73 Å", "energy_meV_per_magnetic_atom": -25}, {"order": "spins opposed in all of the Fe–Fe pairs at 2.63 Å, all of the Mn–Mn pairs at 2.70 Å, half of the Fe–Mn pairs at 2.72 Å and none of the Mn–Mn pairs at 4.73 Å", "energy_meV_per_magnetic_atom": -10.1}, {"order": "parallel spins on Mn and Fe with Y opposed", "energy_meV_per_magnetic_atom": 0}, {"order": "Fe opposed to Mn (spins opposed in none of the Fe–Fe pairs at 2.63 Å, none of the Mn–Mn pairs at 2.70 Å, all of the Fe–Mn pairs at 2.72 Å and none of the Mn–Mn pairs at 4.73 Å)", "energy_meV_per_magnetic_atom": 34}]}, "structure": {"cell": {"a": 5.285, "b": 5.389, "c": 7.735}, "sites": [["Y", "4e", 0, 0.25, 0.6225], ["Mn", "4a", 0, 0, 0], ["Fe", "4c", 0.25, 0.25, 0.25]], "relaxed_in": "r²SCAN", "starting_structure": "a calculated one from the Alexandria database"}, "ground_state": {"method": "r²SCAN", "program": "dft", "energy_above_hull_meV_per_atom": 120}, "notes_on_the_results": {"notes": ["By their coarse meshes of k-points, the list's energies can be several meV off.", "Spins are parallel out to 2.64 Å, and opposed in all of the Mn–Mn pairs at 2.69 Å and in half of the Fe–Mn pairs at 2.70 Å. The spins form (010) layers 1.3 Å apart, two up and two down.", "This is the lowest state found from 12 collinear starts. The list's distances and energies, per Mn or Fe atom, are from rougher runs with fewer k-points, on the structure relaxed from parallel spins. With the two compared states relaxed and with the full k-points, this state lies 52 meV per Mn or Fe atom below the state whose large Mn and Fe spins are parallel. The list leaves out further states, from −3.1 up.", "In its magnetic order, a distortion shifts atoms by up to 0.09 Å, which is averaged out in the structure that is given."]}}